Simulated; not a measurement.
{"formula": "La2FeCo2", "space_group": "Immm", "property": "orbital make-up of the electronic states", "method": {"name": "r²SCAN, with Löwdin's projections of the states", "program": "our DFT code", "known_error": "In our tests on 61 crystals, our DFT code and VASP agreed within 0.05 eV on a centre and 1 point on a share nine times in ten, but another choice of orbitals often changes a share by 10 to 60% of itself, and typically moves a centre by 0.1 eV, or by 0.3 for an early metal's d and 0.7 for a metal's p."}, "notes": ["Our DFT code projects the states on free atoms' orbitals, made orthogonal by Löwdin's method, and our own script averages over energy, so counts and shares are approximate.", "A shell's centre is the mean energy of the middle 80% of its filled states, over all its element's atoms, and its marks are the means around their 10% and 90% points. Its count includes its share of the bonds, so a formally empty shell has one too.", "Energies are from the Fermi level, and states are counted down to −12 eV, or −17 for La 5d. A shell may have gaps between its marks, so its centre is a mean and needn't be a level. Weight in a distant band can pull a mark far out, and the centre too.", "Densities of states are of both spins, and are converged to about 5%, except beside narrow peaks and in dips. Those at the Fermi level are averaged over about 0.1 eV, so beside a steep edge they take in its tail.", "The rest of the states lies in shells that aren't named, such as most elements' outer s, or in no orbital, as between the atoms. Most metals' empty p shells aren't projected on, so their neighbours' counts and shares take in part of that weight.", "The d shell of La is wide enough to take in part of the neighbours' states, so its weight in the filled states and at the Fermi level can be too high.", "The f shell of La is empty in the free atom, so its count is mixed in from other states, and its weight in the filled states and at the Fermi level depends much on the projection.", "The remaining notes are on the crystal's structure and ground state.", "r²SCAN puts the magnetic metals Cr, Fe and Co too low in energy beside many of their compounds, so one that has been made can seem unstable, most of all where that element is among its competing phases.", "r²SCAN can give a metal moments that are too large, or that the real one lacks, and can choose the wrong order."], "caution": "The crystal's structure or ground state is in some doubt; see the notes after the results.", "structure": {"cell": {"a": 3.873, "b": 5.769, "c": 9.031}, "sites": [["La", "4i", 0, 0, 0.3033], ["Fe", "2b", 0, 0.5, 0.5], ["Co", "4g", 0, 0.2403, 0]], "relaxed_in": "r²SCAN", "starting_structure": "a calculated one from the Alexandria database"}, "values": {"filled_shells": {"La 5d": {"electrons_per_atom": 2.5, "centre_eV": -1.91, "lower_mark_eV": -4.0, "upper_mark_eV": -0.4}, "La 4f": {"electrons_per_atom": 0.2, "centre_eV": -1.33, "lower_mark_eV": -2.9, "upper_mark_eV": -0.3}, "Fe 3d": {"electrons_per_atom": 6.7, "centre_eV": -2.68, "lower_mark_eV": -4.0, "upper_mark_eV": -0.8}, "Co 3d": {"electrons_per_atom": 7.9, "centre_eV": -1.82, "lower_mark_eV": -3.2, "upper_mark_eV": -0.7}}, "states_at_the_fermi_level_per_eV_per_atom": 0.8, "mean_states_per_eV_per_atom_in_ranges_from_the_fermi_level": {"−1.5 to 0 eV": 1.33, "−0.3 to 0 eV": 0.86, "0 to 0.3 eV": 0.78, "0 to 1.5 eV": 1.03}, "shares_at_the_fermi_level_percent": {"La 5d": 34, "Co 3d": 31, "Fe 3d": 15, "La 4f": 4, "the rest": 15}, "states_at_the_fermi_level_per_eV_per_atom_of_its_element": {"La 5d": 0.68, "La 4f": 0.078, "Fe 3d": 0.61, "Co 3d": 0.62}}, "ground_state": {"method": "r²SCAN", "program": "our DFT code", "energy_above_hull_meV_per_atom": 202, "magnetic_order": "antiferromagnetic"}, "notes_on_the_results": {"notes": ["Within 1.5 eV of the Fermi level the density of states, per eV and atom and averaged over about 0.1 eV, is highest (2.27) at the lower end of that range. Within 1.5 eV of the Fermi level it is lowest (0.77) at +0.20 eV.", "The remaining notes are on the crystal's structure and ground state.", "In its magnetic order, a distortion strains the crystal by up to 1.7% and shifts atoms by up to 0.01 Å, which is averaged out in the structure that is given."]}, "run_times": {"this_property": ["Our DFT code, r²SCAN single point with density of states (10 atoms, 10×10×10 k-mesh, 18×18×18 k-mesh for the density of states, spin-polarised): 5.3 min on 16 vCPUs (AMD EPYC)."]}}